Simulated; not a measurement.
{"formula": "LaPt4In", "space_group": "F-43m", "property": "Raman spectrum", "method": {"name": "harmonic modes at Γ, from force constants by perturbation theory in r²SCAN", "program": "The DFT code, with our own scripts for the modes and their symmetries", "known_error": "In our tests on 8 metals, half of 23 measured Raman lines were met within 2.1%, but three were 13 to 15% off."}, "notes": ["The lines' areas aren't calculated.", "The k-points can move a metal's low modes far: in our tests a denser mesh raised one by half in one metal, and made a large imaginary one real in another.", "The values leave out spin–orbit coupling."], "caution": "Some of these results are doubtful; see the notes after them.", "values": {"lines_allowed_by_symmetry": 5, "strongest_line_cm-1": null, "strongest_line_percent_of_area": null, "strongest_line_efficiency_1e-9_per_cm_per_sr": null, "total_efficiency_1e-9_per_cm_per_sr": null, "lines": [{"frequency_cm-1": 56, "symmetry": "T2", "kinetic_energy_and_motion": "In 66%, Pt 22%"}, {"frequency_cm-1": 127, "symmetry": "E", "kinetic_energy_and_motion": "Pt 100%"}, {"frequency_cm-1": 129, "symmetry": "T2", "kinetic_energy_and_motion": "La 73%, In 23%"}, {"frequency_cm-1": 163, "symmetry": "T2", "kinetic_energy_and_motion": "Pt 98%"}, {"frequency_cm-1": 218, "symmetry": "A1", "kinetic_energy_and_motion": "Pt 100%"}], "optical_modes_by_where_symmetry_allows_them": {"Raman": "A1 + E", "Raman and infrared": "3T2", "neither Raman nor infrared": "T1"}}, "structure": {"cell": {"a": 7.698}, "sites": [["La", "4a", 0, 0, 0], ["Pt", "16e", 0.6242, 0.6242, 0.6242], ["In", "4c", 0.25, 0.25, 0.25]], "relaxed_in": "r²SCAN", "starting_structure": "a calculated one from the Materials Project"}, "ground_state": {"method": "r²SCAN", "program": "dft", "energy_above_hull_meV_per_atom": 0, "magnetic_order": "none"}, "notes_on_the_results": {"notes": ["In r²SCAN the crystal has no gap, so any laser would be in resonance.", "The lowest frequency is too near zero to tell whether the crystal would distort, since for such a vibration a real one under 20 cm⁻¹ can't be told from an imaginary one.", "Its harmonic spectrum, by frozen waves, has a mode of 11i cm⁻¹ at X, so the crystal may distort at 0 K, and all of this is for the undistorted structure."]}, "run_times": {"this_property": ["r²SCAN DFPT Γ-point phonons with their ground state (6 atoms, 9×9×9 k-mesh): 1.7 min on 16 vCPUs (AMD EPYC)."]}}